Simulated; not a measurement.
{"material": "ZrSSe on HfSe₂", "family": "stacked monolayers of transition-metal dichalcogenides", "design": {"first": "HfSe2", "second": "ZrSSe"}, "what": "The band offsets of one monolayer on another. The barrier for an electron is the second sheet's conduction edge less the first's, and for a hole the first's valence edge less the second's. Where a sheet's two faces are of different elements, the one named last faces the other sheet. A polar sheet's free structure may be given either way up. No sheet's stability was tested. Structures are Cartesian, in Å.", "method": "Each free sheet is relaxed in r²SCAN+rVV10 within its structure type, after a rough relaxation in PBEsol. Its band edges against the vacuum are HSE06's, with r²SCAN's shift by spin–orbit coupling. A slightly strained common cell, relaxed in r²SCAN+rVV10, adds the dipole that joining makes. It stands for a twisted or incommensurate stack, on which the spacing and binding depend. The sheets' mixing of states and screening of each other are left out, as are excitons, and an alloy is one ordered cell. All is in VASP, without spin polarisation.", "check_against_measurements": {"summary": "Five measured barriers for electrons, all between dichalcogenides of Mo, W or Pt, were missed by 0.07 eV on average, and the difference between two that share a sheet by 0.13 eV, against 0.29 for predicting no change. Three are differences of excitons' energies that neglect their binding, so are probably too small (Baranowski 2017, Catanzaro 2023, Zhao 2024), one is converted from a valence offset (Li 2021, with Goryca 2019's gaps), and the only one from tunnelling spectra was missed by 0.26 eV (Zhang 2025). No polar sheet, no sheet of Zr, Hf or Pd, and no gap or binding energy was checked.", "properties": {"barrier for electrons": {"bar": "missed, with only five measured junctions and four independent changes, where it asks for six of each (their error in a change was 0.13 eV, against 0.29 for predicting none)", "least_change_taken_as_resolved": "0.3 eV"}}, "failed": {"barrier for holes": "an error in a change of 1.12 eV, against a bar of 0.35 and 1.07 for predicting no change, mostly through three doubtful measurements among nine"}}, "caution": "Some of these results are doubtful; see the notes after them.", "first": {"name": "HfSe2", "formula": "HfSe2", "structure_type": "octahedra, like CdI₂", "edges_against_the_facing_vacuum_eV": {"r2SCAN": {"valence": -5.887, "conduction": -4.928}, "HSE06": {"valence": -6.115, "conduction": -4.794}, "HSE06_with_spin_orbit_shift": {"valence": -5.924, "conduction": -4.792}}, "edges_in_this_cell's_zone": ["Γ", "M"], "gap_eV": 1.132, "least_direct_gap_eV": 2.052, "vacuum_rise_from_far_to_facing_side_eV": -0.0, "before_relaxing": {"symbols": ["Se", "Hf", "Se"], "cell": [[3.861, 0.0, 0.0], [-1.9305, 3.343724, 0.0], [0.0, 0.0, 17.046895]], "positions": [[-0.0, 2.229149, 7.0], [0.0, 0.0, 8.523448], [1.9305, 1.114575, 10.046895]]}, "relaxed": {"symbols": ["Se", "Hf", "Se"], "cell": [[3.752469, 0.0, 0.0], [-1.876235, 3.249734, 0.0], [0.0, 0.0, 17.114778]], "positions": [[-0.0, 2.166489, 7.0], [-0.0, 0.0, 8.557389], [1.876235, 1.083245, 10.114778]]}}, "second": {"name": "ZrSSe", "formula": "ZrSeS", "structure_type": "octahedra, like CdI₂", "edges_against_the_facing_vacuum_eV": {"r2SCAN": {"valence": -6.253, "conduction": -5.174}, "HSE06": {"valence": -6.505, "conduction": -5.016}, "HSE06_with_spin_orbit_shift": {"valence": -6.389, "conduction": -5.012}}, "edges_in_this_cell's_zone": ["Γ", "M"], "gap_eV": 1.376, "least_direct_gap_eV": 1.981, "vacuum_rise_from_far_to_facing_side_eV": 0.084, "before_relaxing": {"symbols": ["S", "Zr", "Se"], "cell": [[3.6751, 0.0, 0.0], [-1.83755, 3.18273, 0.0], [0.0, 0.0, 17.151943]], "positions": [[-0.0, 2.12182, 7.0], [0.0, 0.0, 8.450097], [1.83755, 1.06091, 10.151943]]}, "relaxed": {"symbols": ["S", "Zr", "Se"], "cell": [[3.73564, 0.0, 0.0], [-1.86782, 3.235159, 0.0], [0.0, 0.0, 17.006284]], "positions": [[-0.0, 2.156773, 7.0], [-0.0, 0.0, 8.38677], [1.86782, 1.078386, 10.006284]]}}, "alignment": "type II, with electrons in ZrSSe and holes in HfSe₂, 0.94 eV apart", "barriers_from_first_into_second_eV": {"electron": -0.189, "hole": 0.433}, "stack": {"principal_strains": [[-0.0022, -0.0022], [0.0023, 0.0023]], "spacing_A": 3.428, "rigid_binding_meV_per_A2": 13.82, "rise_of_second_sheet_by_the_dipole_eV": 0.031, "before_relaxing": {"symbols": ["Se", "Hf", "Se", "Se", "Hf", "Se", "Se", "Hf", "Se", "Se", "Hf", "Se", "Se", "Hf", "Se", "Se", "Hf", "Se", "Se", "Hf", "Se", "S", "Zr", "Se", "S", "Zr", "Se", "S", "Zr", "Se", "S", "Zr", "Se", "S", "Zr", "Se", "S", "Zr", "Se", "S", "Zr", "Se"], "cell": [[9.905863, 0.0, 0.0], [4.95293, 8.578728, 0.0], [0.0, 0.0, 23.397062]], "positions": [[9.905862, 5.719152, 7.0], [8.490739, 7.353196, 8.557389], [7.783177, 5.310641, 10.114778], [3.537807, 4.49362, 7.0], [12.028547, 6.127663, 8.557389], [11.320985, 4.085108, 10.114778], [7.075615, 3.268087, 7.0], [5.660492, 4.90213, 8.557389], [4.952931, 2.859575, 10.114778], [10.613424, 2.042554, 7.0], [9.198301, 3.676598, 8.557389], [8.490739, 1.634043, 10.114778], [4.245369, 0.817022, 7.0], [2.830246, 2.451065, 8.557389], [2.122685, 0.40851, 10.114778], [12.736108, 8.170217, 7.0], [6.368054, 1.225533, 8.557389], [10.613423, 7.761706, 10.114778], [6.368053, 6.944685, 7.0], [0.0, 0.0, 8.557389], [4.245369, 6.536173, 10.114778], [10.215862, 5.889152, 16.397062], [11.630985, 7.523196, 15.010292], [9.5083, 7.931707, 13.390778], [9.508301, 2.212554, 16.397062], [10.923424, 3.846598, 15.010292], [8.800739, 4.255109, 13.390778], [6.678054, 4.663619, 16.397062], [8.093177, 6.297663, 15.010292], [5.970492, 6.706174, 13.390778], [5.970493, 0.987021, 16.397062], [7.385616, 2.621065, 15.010292], [5.262931, 3.029576, 13.390778], [3.140246, 3.438087, 16.397062], [4.555369, 5.07213, 15.010292], [12.338547, 5.480642, 13.390778], [7.385615, 8.340217, 16.397062], [3.847808, 1.395533, 15.010292], [1.725123, 1.804044, 13.390778], [13.75367, 7.114684, 16.397062], [0.31, 0.17, 15.010292], [8.093178, 0.578511, 13.390778]]}, "relaxed": {"symbols": ["Se", "Hf", "Se", "Se", "Hf", "Se", "Se", "Hf", "Se", "Se", "Hf", "Se", "Se", "Hf", "Se", "Se", "Hf", "Se", "Se", "Hf", "Se", "S", "Zr", "Se", "S", "Zr", "Se", "S", "Zr", "Se", "S", "Zr", "Se", "S", "Zr", "Se", "S", "Zr", "Se", "S", "Zr", "Se"], "cell": [[9.905863, 0.0, 0.0], [4.95293, 8.578728, 0.0], [0.0, 0.0, 23.549559]], "positions": [[9.905576, 5.71872, 7.000454], [8.490507, 7.353429, 8.561917], [7.781099, 5.312692, 10.124463], [3.537688, 4.494526, 7.000387], [12.028953, 6.127288, 8.561373], [11.319715, 4.083823, 10.125985], [7.075741, 3.267985, 7.000366], [5.660853, 4.903032, 8.562153], [4.95071, 2.858431, 10.110075], [10.614343, 2.041984, 7.000248], [9.198339, 3.676899, 8.561209], [8.492746, 1.637914, 10.120992], [4.244652, 0.816554, 7.000338], [2.829147, 2.451073, 8.561712], [2.123529, 0.404993, 10.125387], [12.736805, 8.171, 7.000209], [6.368376, 1.224957, 8.561825], [10.617664, 7.761134, 10.120343], [6.36707, 6.944535, 7.0], [7.2e-05, -0.000306, 8.563168], [4.243979, 6.537168, 10.127002], [10.217073, 5.889967, 16.548303], [11.631239, 7.522458, 15.165624], [9.503196, 7.932766, 13.552044], [9.507793, 2.211558, 16.549156], [10.923768, 3.846032, 15.167446], [8.802934, 4.252483, 13.548503], [6.67817, 4.664786, 16.548307], [8.092663, 6.297953, 15.165802], [5.972318, 6.707316, 13.544791], [5.96977, 0.98699, 16.548941], [7.385911, 2.620664, 15.166983], [5.265952, 3.030798, 13.561716], [3.140868, 3.437951, 16.548738], [4.555216, 5.072514, 15.165273], [12.339059, 5.481997, 13.546165], [7.384305, 8.340602, 16.549102], [3.84809, 1.395734, 15.165575], [1.723254, 1.806929, 13.547292], [13.754522, 7.113152, 16.549559], [0.310309, 0.170135, 15.164833], [8.091884, 0.573942, 13.55088]]}}, "notes_on_the_results": {"warnings": ["One barrier is too near zero for this method to settle the type of alignment."]}, "run_times": ["r²SCAN+rVV10 relaxation of a free sheet in VASP, on 9×9 k-points, 2 runs (3 atoms): 398 to 416 s each on 16 vCPUs (AMD EPYC).", "r²SCAN and HSE06 bands of a free sheet in VASP, on 12×12 k-points, 2 runs (3 atoms): 106 to 125 s each on 16 vCPUs (Intel Xeon).", "r²SCAN bands of a free sheet with spin–orbit coupling in VASP, on 24×24 k-points, 2 runs (3 atoms): 241 to 272 s each on 16 vCPUs (AMD EPYC).", "r²SCAN+rVV10 search for the stack's spacing in VASP, on 3×3 k-points (42 atoms): 1,684 s on 16 vCPUs (AMD EPYC).", "r²SCAN+rVV10 relaxation of the stack in VASP, on 3×3 k-points (42 atoms): 1,659 s on 16 vCPUs (AMD EPYC).", "r²SCAN+rVV10 energy and dipole of the stack in VASP, on 3×3 k-points (42 atoms): 1,130 s on 16 vCPUs (AMD EPYC).", "r²SCAN+rVV10 energy and dipole of the stack's lower sheet in VASP, on 3×3 k-points (21 atoms): 442 s on 16 vCPUs (AMD EPYC).", "r²SCAN+rVV10 energy and dipole of the stack's upper sheet in VASP, on 3×3 k-points (21 atoms): 320 s on 16 vCPUs (AMD EPYC)."]}